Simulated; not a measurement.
{"fragment": "cyclo[C(CH3)CH2CH2CH2CH2]", "formula": "C6H11", "face": "Pt(111)", "about": "Part of a network of reactions for the thermal atomic layer deposition of Pt on itself. The slab was cut from the crystal at rev-vdW-DF2's lattice (a = 3.954 Å), and is 6.8 Å thick, with its lowest 50% of atoms held. In rev-vdW-DF2's tests of this slab with Cl, CO and an adatom, a finer k-mesh than the energies' moved an energy of adsorption by up to 0.02 eV (1.5%), a wider cell (where the site was the same) by 0.03 eV (1.7%), and more held layers by 0.04 eV (2.7%), where the percentages are of those energies' mean size.", "method": "Plane-wave PAW DFT. rev-vdW-DF2 made the structures and vibrations, from starts that learned potentials proposed, and r²SCAN+rVV10, optB88-vdW and RPBE are single points on those structures. optB88-vdW is close kin to rev-vdW-DF2, so their agreement shows little, and RPBE has no dispersion, so it binds large fragments too weakly. A star marks what is adsorbed. Each fragment is alone in its cell on a clean face, where a film that grows is crowded and rough. Energies are electronic, with no zero-point energy unless they say so. The slab is Pt76, with its lowest 38 atoms held, in a cell of 1.29 nm² by 25 Å, with a dipole correction. Its k-mesh is 2×2 shifted for structures and 3×3 shifted for energies, which are extrapolated from a Gaussian smearing of 0.2 eV. Each energy had a search for lower electronic states. rev-vdW-DF2's also tested for a magnet, and the other methods have spin only where it found one. Free molecules and solids were relaxed in rev-vdW-DF2 too, in cells and meshes of their own, and each method has one cutoff for them and the slab. Atoms count as bonded within 1.22 times the sum of their covalent radii plus 0.1 Å, and hollows of different stacking aren't told apart. Wavenumbers are with the slab held still, so by the reduced mass the stretch of a bond to one of its atoms is too low, by up to about half where that atom is much the lighter.", "search": "The learned potential PET-MAD relaxed 112 starts, which were made by docking it at random sites. It then tried 96 changes to the lowest. Another learned potential relaxed 144 more starts. DFT relaxed 4 of the proposed structures.", "known_errors": ["Against 9 binding energies of H, O and small molecules on Ru, Rh and Ir, derived from measurements, the mean absolute error was 0.33 eV (29% of the mean size) in rev-vdW-DF2, 0.49 (43%) in r²SCAN+rVV10, 0.33 (29%) in optB88-vdW and 0.29 (25%) in RPBE. In rev-vdW-DF2, all of them were too strong. RPBE's error is mostly that of NH₃ and two alkanes, which it binds too weakly or not at all. In rev-vdW-DF2, 7 differences between them of over 0.2 eV (0.61 on average) were 25% off, and 100% had the right sign. So rev-vdW-DF2 missed our pass mark (0.2 eV and 25%, with differences under 50% off and 85% right in sign). Trends between faces are barely tested. No measured case had a halogen, a precursor or a large ligand, or was on Mo or a compound.", "A random 75 early fragments were searched again, about three times as hard and from another seed. In rev-vdW-DF2 that found a state over 0.1 eV lower (3% of a mean formation energy) in 6 of them, by at most 0.8 eV. The larger ones among them had had about 50 to 65 starts on PET-MAD, where later ones have 112."], "first_starts_that_became_something_else_on_PET-MAD": {"cyclo[C(CH3)CH2CH2CH2CH]* + H*": 14}, "formation_energy_eV": {"reaction": "6 CH4(g) → cyclo[C(CH3)CH2CH2CH2CH2]* + 6.5 H2(g)", "rev-vdW-DF2": 3.65, "r²SCAN+rVV10": 3.96, "optB88-vdW": 3.59, "RPBE": 5.95, "range": "2.36 eV, 55% of their mean size (0.37 eV without RPBE)", "signs": "agree"}, "in_rev-vdW-DF2": {"bonded": "C to 1 Pt", "bonds_to_the_slab_Å": {"C5–Pt(s)": [2.15]}, "own_bonds_Å": {"C1–C5": 1.52, "C5–C6": 1.53, "C6–C9": 1.53, "C9–C12": 1.55, "C5–C15": 1.53, "C12–C15": 1.53}, "bader_charge_e": 0.13, "bader_charges_e": {"C1": 0.01, "C5": -0.02, "C6": 0.02, "C9": 0.02, "C12": 0.02, "C15": 0.02}, "work_function_eV": {"clean": 5.95, "with_it": 5.14}, "d_band_centre_of_the_bonded_atoms_when_clean_eV": -2.18, "largest_move_of_a_slab_atom_Å": 0.31, "wavenumbers_cm-1": "52 69 73 149 158 227 232 260 306 344 463 547 603 697 760 813 872 880 898 967 973 978 1023 1081 1127 1129 1150 1184 1189 1242 1248 1275 1294 1336 1385 1388 1395 1402 1404 1415 2698 2732 2856 2871 2877 2901 2908 2919 2925 2978 2994", "poses_and_their_eV_above_it_on_the_structures_mesh": [["C to 1 Pt", 0.0], ["C to 1 Pt", 0.05]], "structure_Å": "C1 0.00 0.00 2.83; H2 -0.05 0.07 3.93; H3 0.39 0.96 2.45; H4 -1.03 -0.12 2.46; C5 0.89 -1.17 2.46; C6 2.31 -1.05 3.04; H7 2.96 -0.35 2.49; H8 2.19 -0.63 4.06; C9 2.86 -2.48 3.13; H10 3.50 -2.70 2.24; H11 3.52 -2.61 4.00; C12 1.63 -3.42 3.15; H13 1.67 -4.11 2.27; H14 1.60 -4.06 4.03; C15 0.40 -2.50 3.05; H16 0.03 -2.27 4.07; H17 -0.44 -2.95 2.50; Pt(s) 0.99 -1.32 0.31"}, "run_times": ["a search for a fragment's poses with the learned potential PET-MAD (93 atoms): 846 s on 16 vCPUs (Intel Xeon).", "relaxations with a learned potential, and not DFT (93 atoms): 22 s on one shared H100.", "rev-vdW-DF2 relaxation of a slab, 5 runs (76 to 93 atoms): 85 to 404 s each on 16 vCPUs (AMD EPYC, Intel Xeon).", "rev-vdW-DF2 single point on a slab, with a search for lower electronic states, 3 runs (76 to 93 atoms): 26 to 1,508 s each on 16 vCPUs (AMD EPYC, Intel Xeon).", "r²SCAN+rVV10 single point on a slab, with a search for lower electronic states, 2 runs (76 to 93 atoms): 201 to 261 s each on 16 vCPUs (AMD EPYC).", "optB88-vdW single point on a slab, with a search for lower electronic states, 2 runs (76 to 93 atoms): 94 to 106 s each on 16 vCPUs (AMD EPYC).", "RPBE single point on a slab, with a search for lower electronic states, 2 runs (76 to 93 atoms): 88 to 143 s each on 16 vCPUs (Intel Xeon).", "rev-vdW-DF2 force constants of an adsorbate by finite differences in the DFT code, 3 runs (93 atoms): 1,080 to 2,492 s each on 16 vCPUs (AMD EPYC, Intel Xeon)."]}